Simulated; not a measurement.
{"formula": "Ca2SF2", "space_group": "P-3m1", "property": "phonon spectrum", "method": {"name": "harmonic phonons by finite displacements in r²SCAN", "program": "The DFT code for the forces and phonopy 4.13 for the interpolation, with our own scripts for the force constants and sums", "known_error": "In our tests of r²SCAN on insulators without moments, the highest optical frequency at Γ, without any longitudinal shift, was typically 1.3% from the measured one (91 crystals) and the entropy at 298 K 1.2% (62), with nine in ten within about 6 and 4%, but one soft polar mode was 30% too low."}, "notes": ["The force constants are from frozen waves at 14 distinct wavevectors, on a superlattice that is at least 18 Å across.", "The LO–TO splitting is from Born charges and ε∞ found by perturbation theory with r²SCAN.", "The optical frequencies at Γ are without the shift of the longitudinal modes.", "The sums over the modes are given whether or not the crystal survives to each temperature, and leave out anharmonicity and thermal expansion.", "An instability between the calculated wavevectors could be missed, as could a weak one to a uniform strain.", "The Debye temperature is that of a Debye spectrum with the same mean frequency, and can lie far from the usual one, which rests on the sound waves.", "The dispersion's lines are in the reciprocal axes of the conventional cell, and run from Γ up to the wave that doubles the primitive cell. A point with * is interpolated, which is least sure for the lowest branches, and can make a real mode imaginary. At ζ = 0 the longitudinal modes have their shift for that direction.", "The remaining notes are on the crystal's structure and ground state.", "The gap in r²SCAN is typically 20 to 30% too narrow, by our tests."], "values": {"has_imaginary_modes": false, "highest_frequency_cm-1": 439, "optical_frequencies_at_gamma_cm-1": [158, 158, 217, 217, 238, 238, 263, 269, 269, 289, 315, 331], "highest_longitudinal_frequency_at_gamma_cm-1": 439, "frequencies_at_zone_boundary_cm-1": {"A": [93, 93, 112, 112, 166, 174, 230, 230, 237, 237, 267, 267, 316, 367, 436], "L": [124, 139, 172, 177, 177, 180, 215, 250, 258, 265, 277, 280, 298, 318, 336], "M": [135, 148, 166, 171, 187, 204, 218, 224, 239, 249, 279, 289, 304, 324, 344]}, "dispersion_cm-1": {"(ζ, 0, 0)": {"ζ = 0": [0, 0, 0, 158, 158, 217, 219, 238, 263, 269, 269, 289, 315, 331, 392], "ζ = 1/8*": [44, 52, 77, 160, 170, 215, 217, 238, 257, 264, 271, 286, 319, 322, 387], "ζ = 1/4*": [83, 100, 144, 163, 193, 206, 208, 240, 248, 260, 267, 275, 310, 323, 377], "ζ = 3/8*": [116, 142, 159, 173, 199, 203, 205, 240, 240, 246, 270, 278, 309, 324, 359], "ζ = 1/2": [135, 148, 166, 171, 187, 204, 218, 224, 239, 249, 279, 289, 304, 324, 344]}, "(ζ, ζ, 0)": {"ζ = 0": [0, 0, 0, 158, 158, 217, 219, 238, 263, 269, 269, 289, 315, 331, 392], "ζ = 1/6": [100, 113, 157, 171, 189, 198, 214, 238, 249, 255, 263, 277, 308, 322, 372], "ζ = 1/4*": [137, 151, 172, 175, 186, 196, 228, 233, 240, 257, 267, 285, 305, 321, 339], "ζ = 1/3": [147, 171, 171, 173, 183, 183, 239, 247, 247, 260, 277, 277, 299, 319, 319], "ζ = 1/2": [135, 148, 166, 171, 187, 204, 218, 224, 239, 249, 279, 289, 304, 324, 344]}, "(0, 0, ζ)": {"ζ = 0": [0, 0, 0, 158, 158, 217, 217, 238, 238, 269, 269, 289, 310, 331, 439], "ζ = 1/8*": [27, 27, 43, 153, 153, 219, 219, 238, 238, 269, 269, 272, 314, 339, 439], "ζ = 1/4*": [53, 53, 86, 141, 141, 223, 223, 238, 238, 243, 268, 268, 316, 353, 437], "ζ = 3/8*": [78, 78, 125, 125, 129, 209, 228, 228, 238, 238, 267, 267, 316, 363, 436], "ζ = 1/2": [93, 93, 112, 112, 166, 174, 230, 230, 237, 237, 267, 267, 316, 367, 436]}}, "density_of_states": {"bin_width_cm-1": 25, "percent_of_modes": [0, 0, 1, 2, 4, 8, 11, 10, 10, 13, 15, 8, 8, 6, 2, 1, 0, 0]}, "mean_frequency_cm-1": 229, "mean_frequency_by_element_cm-1": {"Ca": 207, "S": 234, "F": 248}, "debye_temperature_of_the_mean_frequency_K": 440, "widest_gap_cm-1": 0, "zero_point_energy_meV_per_atom": 42.6, "vibrational_free_energy_meV_per_atom": {"50 K": 42, "100 K": 41, "200 K": 29, "298 K": 8, "600 K": -100, "1000 K": -300}, "vibrational_entropy_J_per_K_mol_atoms": {"50 K": 1.0, "100 K": 5.7, "200 K": 16.7, "298 K": 25.2, "600 K": 41.7, "1000 K": 54.2}, "isochoric_heat_capacity_J_per_K_mol_atoms": {"50 K": 3.0, "100 K": 11.4, "200 K": 19.8, "298 K": 22.4, "600 K": 24.3, "1000 K": 24.7}, "isochoric_specific_heat_at_298_K_J_per_g_K": 0.745, "mean_on_site_force_constant_N_per_m": {"Ca": 113, "S": 111, "F": 75}, "rms_displacement_along_one_axis_at_298_K_Å": {"Ca": 0.084, "S": 0.082, "F": 0.101}, "rms_displacement_along_one_axis_at_0_K_Å": {"Ca": 0.048, "S": 0.05, "F": 0.064}, "rms_displacement_by_axis_at_298_K_Å": {"Ca": {"c": 0.081, "perpendicular to c": 0.085}, "S": {"c": 0.082, "perpendicular to c": 0.082}, "F": {"c": 0.091, "perpendicular to c": 0.105}}}, "structure": {"cell": {"a": 3.916, "c": 6.498}, "sites": [["Ca", "2d", "1/3", "2/3", 0.2585], ["S", "1a", 0, 0, 0], ["F", "2d", "1/3", "2/3", 0.6185]], "relaxed_in": "r²SCAN", "starting_structure": "a calculated one, made by putting other elements into a structure from the Materials Project or the Crystallography Open Database and relaxing it with the learned potential PET-OMat"}, "ground_state": {"method": "r²SCAN", "program": "dft", "energy_above_hull_meV_per_atom": 35, "magnetic_order": "none"}, "notes_on_the_results": {"notes": ["The zone's boundary is listed only where a wave doubles the cell. The softest mode there has 62% of its kinetic energy on Ca and 31% on S, and moves the atoms mostly perpendicular to c. S moves furthest.", "The spectrum has no gap wider than 6 cm⁻¹."]}, "run_times": {"this_property": ["r²SCAN single point, 36 runs: from 6 s (5 atoms, 144 k-points) to 20 s (15 atoms, 48 k-points) on 4 vCPUs (AMD EPYC), summing to 8.1 min.", "r²SCAN single point, 41 runs (30 atoms, 24 k-points): 8 to 14 s each on 16 vCPUs (AMD EPYC), summing to 8.2 min.", "r²SCAN DFPT permittivity and Born charges with their ground state (5 atoms, 144 k-points, further k-points of its own for the field's response): 6 s on 4 vCPUs (AMD EPYC 9R45).", "phonopy, phonon spectrum and thermal properties from given force constants (5 atoms): 2 s on 4 vCPUs (AMD EPYC).", "phonopy, phonon density of states from given force constants (5 atoms): 2 s on 4 vCPUs (AMD EPYC).", "phonopy, phonon dispersion from given force constants (5 atoms): 2 s on 4 vCPUs (AMD EPYC).", "Together these used 2.7 vCPU-hours."]}}